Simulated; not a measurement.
{"formula": "SnO2", "space_group": "Pa-3", "property": "point defect", "of": {"defect": "N on O's site"}, "method": {"name": "HSE06 supercell at one k-point, with the atoms held where r²SCAN left them after a search in PBEsol, and corrected for its size", "program": "VASP 6.6.1, with our DFT code for the band gap and the permittivities, and pydefect 0.10.1 for the correction"}, "notes": ["The remaining notes are on the crystal's structure and ground state.", "The gap of an oxide of Zn, Cd, In or tetravalent Sn in r²SCAN is often half the real one."], "caution": "Some of these results are doubtful; see the notes after them.", "values": {"host_band_gap_eV": 2.57, "stable_charges": [3, 1, 0, -1], "further_charges_may_be_stable": true, "transition_levels": [{"charges": "+3/+1", "above_valence_band_eV": 1.25, "below_conduction_band_eV": 1.32}, {"charges": "+1/0", "above_valence_band_eV": 1.91, "below_conduction_band_eV": 0.66}, {"charges": "0/-1", "above_valence_band_eV": 2.52, "below_conduction_band_eV": 0.05}]}, "structure": {"cell": {"a": 5.101}, "sites": [["Sn", "4a", 0, 0, 0], ["O", "8c", 0.3397, 0.3397, 0.3397]], "relaxed_in": "r²SCAN", "starting_structure": "a calculated one from the Materials Project"}, "ground_state": {"method": "r²SCAN", "program": "our DFT code", "energy_above_hull_meV_per_atom": 99, "magnetic_order": "none"}, "notes_on_the_results": {"notes": ["Charges from +3 to −1 were calculated, in a supercell of 96 atoms whose images lie 10.2 Å apart. There, at one mean-value k-point, away from Γ, VASP relaxed 15 defect structures with PBEsol, and then, with r²SCAN, the best at each charge that the defect held. A relaxation stops, often at its first step in the second functional, once it is predicted to gain under 4 meV more in the first or 8 meV in the second, and that gain is counted. One that runs out of steps may have up to 50 meV left. The size correction (after Kumagai and Oba) uses a static permittivity of 21.", "VASP then ran HSE06 on five of the defect's structures and on the perfect cell, with the atoms held. Those are the states that were stable in r²SCAN or might become so, and the hybrid hasn't tested any other charge. The valence-band top is the perfect cell's highest level, moved by r²SCAN's step from its k-point to the true top, and the gap of 2.6 eV is HSE06's by our DFT code. These values leave out spin–orbit coupling, which hardly changes the ground state's gap.", "As the Fermi level rises through the gap, the defect's charge goes from +3 to +1, then 0, then −1. (+3/+1) lies 1.25 eV above the valence-band top and 1.32 eV below the conduction-band bottom. It takes more than one electron at once (negative U), and there the charge +2 lies 0.23 eV higher. (+1/0) lies 1.91 eV above the valence-band top and 0.66 eV below the conduction-band bottom. (0/−1) lies 2.52 eV above the valence-band top and 0.05 eV below the conduction-band bottom.", "Counting from the valence-band top, the study from r²SCAN's energies, in the same gap, has (+3/+1) at 1.17 eV; (+1/0) at 1.76 eV.", "At a charge of −1, it has 4 Sn at 2.07 to 2.47 Å, where O had 3 Sn at 2.08 Å, and lies 0.3 Å off the site. At a charge of 0, with one unpaired electron and 76% of the atoms' spin on one N, it has 3 Sn at 2.11 Å, where O had 3 Sn at 2.08 Å. At a charge of +1, it has 1 O at 1.50 Å and 3 Sn at 2.21 Å, where O had 3 Sn at 2.08 Å, and lies 0.6 Å off the site, and one O atom has moved 0.7 Å towards the defect's site. At a charge of +3, it has 2 O at 1.43 to 1.50 Å and 2 Sn at 2.17 to 2.25 Å, where O had 3 Sn at 2.08 Å (of which 1 Sn is now 3.30 Å away), and lies 1.2 Å off the site, and one O atom has moved 0.7 Å towards the defect's site.", "At a charge of +2, HSE06 leaves a force of 0.8 eV/Å, net of any in the perfect cell, on an atom of a localised state that misses being stable by 0.23 eV, so that state might gain up to some tenths of an eV by relaxing.", "No charge more positive than +3 was calculated, though it may reach one, so a level may be missing. Only the nearest neighbours are listed, so longer bonds may be left out.", "The level (0/−1) lies so near the conduction-band bottom that the charge −1 may not be stable. HSE06 often makes so wide a gap too narrow, by a few tenths of an eV or, in the widest, by over 2 eV, so levels may lie further from one edge or both than is given, and one just inside the true gap may be missed.", "The remaining notes are on the crystal's structure and ground state.", "The crystal lies 99 meV per atom above another structure of this formula, one from the Materials Project in space group P4_2/mnm."], "on_the_method": {"known_error": "Only two deep acceptors' levels were checked, which were 0.06 and 0.13 eV deeper than measured."}}, "run_times": {"this_property": ["Our DFT code, r²SCAN single point (12 atoms, 5×5×5 k-mesh): 7 s on 4 vCPUs (Intel Xeon).", "Our DFT code, HSE06 single point with band energies (12 atoms, 5×5×5 k-mesh, bands at 1 k-point): 22 s on 16 vCPUs (Intel Xeon).", "Our DFT code, r²SCAN single point with band energies (12 atoms, 128 k-points, bands at 4 k-points): 6 s on 4 vCPUs (Intel Xeon).", "Our DFT code, r²SCAN DFPT Γ-point phonons, permittivity and Born charges with their ground state (12 atoms, 108 k-points, further k-points of its own for the field's response): 27 s on 16 vCPUs (AMD EPYC).", "pydefect, finite-size charge corrections, 20 runs: 2 to 3 s each on 4 vCPUs, summing to 50 s.", "Its runs, timed or not, include those on the perfect crystal, and the semilocal search for the defect's structures."]}}